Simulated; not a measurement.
{"formula": "YbAsS", "space_group": "Pnma", "property": "band gap", "method": {"name": "HSE06, without phonons or spin–orbit coupling", "program": "dft", "known_error": "In our tests HSE06 left no gap in two magnets that are measured to have one of about 1 eV or more."}, "notes": ["The calculation keeps the crystal's symmetry, so it could miss a gap that needs orbitals or charges to order, or atoms to pair.", "The remaining notes are on the crystal's structure and ground state.", "r²SCAN binds trivalent Yb too weakly, by about 0.6 eV for each Yb atom beyond its usual error, and divalent YbCl₂ by 0.4, in our tests against measurement. It also puts Yb's filled 4f levels too high, which narrows the gap of a compound of divalent Yb or closes it.", "r²SCAN can give a metal moments that are too large, or that the real one lacks, and can choose the wrong order."], "caution": "The crystal's structure or ground state is in some doubt; see the notes after the results.", "values": {"band_gap_eV": 0.0, "sizes_of_the_largest_moments_within_atomic_spheres_μB": {"Yb": 0.71}}, "structure": {"cell": {"a": 17.472, "b": 3.79, "c": 3.913}, "sites": [["Yb", "4c", 0.1575, 0.25, 0.2809], ["As", "4c", 0.006, 0.25, 0.698], ["S", "4c", 0.3169, 0.25, 0.287]], "relaxed_in": "r²SCAN", "starting_structure": "a calculated one from the Materials Project"}, "ground_state": {"method": "r²SCAN", "program": "dft", "energy_above_hull_meV_per_atom": 103, "band_gap_eV": 0.0, "magnetic_order": "antiferromagnetic", "kind_of_order_is_decided_in_this_method": false}, "notes_on_the_results": {"notes": ["The remaining notes are on the crystal's structure and ground state.", "The magnetic order is undecided, since the lowest states are too close to rank with confidence.", "With an open 4f shell on Yb, the crystal may really have a gap: in our tests r²SCAN left none in NaYbS₂, to which HSE06 gave 2.2 eV."]}, "run_times": {"this_property": ["HSE06 single point with band energies (12 atoms, 70 k-points, bands at 12 k-points, spin-polarised): 56 min on 16 vCPUs (AMD EPYC)."]}}